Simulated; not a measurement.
{"formula": "HgTcO4F", "space_group": "C2/m", "property": "refractive index and optical absorption", "method": {"name": "r²SCAN+rVV10 by independent particles, moved to HSE06's gap, without excitons, local fields, phonons or spin–orbit coupling", "program": "dft", "known_error": "In our tests on 54 crystals with direct gaps over 1.2 eV, it missed the refractive index measured below the gap by 3% on average, while Abbe numbers were about a quarter too high, and absorption near the edge was often only half the measured."}, "notes": ["Local fields would lower the index and the absorption most for light polarised perpendicular to its layers. In our tests on four layered semiconductors, that index less the one within the layers was 0.2 to 0.6 too high, so a large birefringence may be half the real one, and a small one many times too small or of the wrong sign. If p, d or f levels of Hg form a band edge, spin–orbit coupling mixes them, which can brighten a weak or forbidden transition, though not one that parity forbids, and can shrink the spread between polarisations.", "The onsets share the error of HSE06's gap. In our tests on 25 oxides of early transition metals to which it gave 2 to 4 eV, HSE06 missed the measured gap, mostly an edge of absorption, by 0.4 eV on average, and was usually too wide.", "Coordinates of k are in the reciprocal axes of the conventional cell.", "The remaining notes are on the crystal's structure and ground state.", "The gap in r²SCAN+rVV10 is typically 20 to 30% too narrow, by our tests."], "caution": "Some of these results are doubtful; see the notes after them.", "structure": {"cell": {"a": 9.166, "b": 7.566, "c": 7.635, "beta": 112.16}, "sites": [["Hg", "4i", 0.2014, 0, 0.1358], ["Tc", "4i", 0.3642, 0, 0.7308], ["O", "4i", 0.3345, 0, 0.4982], ["O", "4i", 0.4319, 0, 0.1353], ["O", "8j", 0.2217, 0.3167, 0.2201], ["F", "4i", 0.0131, 0, 0.8264]], "relaxed_in": "r²SCAN+rVV10", "starting_structure": "a calculated one from the Alexandria database"}, "values": {"refractive_index_at_long_wavelengths": 1.98, "electronic_permittivity": 3.92, "refractive_index_at_589_nm": 2.05, "refractive_index_at_589_nm_by_polarisation": {"perpendicular to the ab plane": 2.02, "along b": 2.05, "along a": 2.09}, "birefringence_at_long_wavelengths": 0.061, "birefringence_at_589_nm": 0.07, "abbe_number": 19, "onset_of_direct_absorption_at_1_per_μm_eV": 3.99, "onset_above_band_gap_eV": 0.25, "onset_of_direct_absorption_at_10_per_μm_eV": 4.32, "direct_absorption_at_589_nm_per_μm": 0, "efficiency_of_an_ideal_solar_cell_0.5_μm_thick_by_direct_absorption_percent": 0.0}, "ground_state": {"method": "r²SCAN+rVV10", "program": "dft", "energy_above_hull_meV_per_atom": 48, "magnetic_order": "none"}, "notes_on_the_results": {"notes": ["Every transition is moved up by 1.08 eV, which makes the least direct gap 3.90 eV, as in HSE06. The band gap in HSE06 is 3.74 eV, and without phonons nothing is absorbed between the two.", "The transition across r²SCAN+rVV10's least direct gap, at the zone-boundary point k = (1, 0, −0.5), is forbidden or nearly so: its Kane energy 2|p|²/m is under 0.01 eV. The first transition at that point whose mean Kane energy is 1 eV or more lies 1.19 eV higher.", "Some polarisation reaches 1 per μm at 3.93 eV, and at 4.11 eV all of them do, a spread of 0.19 eV. The first polarisation lies at 50° from a and the last at 31° from a, 81° apart.", "Up to 11 eV, the mean ε₂, smoothed by 0.1 eV, has peaks of 7.8 at 5.3 eV, 4.1 at 6.6 eV and 5.7 at 7.9 eV.", "Spin–orbit coupling, which is left out, narrows the least direct gap by 0.10 eV, and may move the onsets by as much."]}, "run_times": {"this_property": ["HSE06 single point with band energies (14 atoms, 45 k-points, bands at 6 k-points): 24 s on 16 vCPUs (Intel Xeon).", "r²SCAN+rVV10 single point with independent-particle optics (14 atoms, 75 k-points, 126 bands, k·p interpolation between the k-points): 83 s on 4 vCPUs (Intel Xeon).", "r²SCAN+rVV10 single point with independent-particle optics (14 atoms, 75 k-points, 1 k-point for the optics, 35 empty bands): 52 s on 4 vCPUs (Intel Xeon).", "Together these used 15 vCPU-minutes."]}}